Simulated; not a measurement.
{"formula": "K3RuO3", "space_group": "Cmcm", "property": "band gap and magnetic moments under pressure", "method": {"name": "r²SCAN, from cells of slightly less and more volume with the shape and atoms relaxed, at 0 K", "program": "dft", "known_error": "In our tests of r²SCAN on nine mostly stiff crystals without moments, the gap's dE/d ln V was on average 1.0 eV from the measured one and its dE/dP 7 meV per GPa, though a soft crystal's error per GPa can be many times that, and those tests say nothing of a magnet's slopes."}, "notes": ["The remaining notes are on the crystal's structure and ground state.", "r²SCAN can choose the wrong magnetic order, or give one to a crystal that really has none."], "caution": "Some of these results are doubtful; see the notes after them.", "structure": {"cell": {"a": 9.104, "b": 11.011, "c": 5.514}, "sites": [["K", "4c", 0, 0.1076, 0.25], ["K", "8g", 0.2064, 0.385, 0.25], ["Ru", "4c", 0, 0.6975, 0.25], ["O", "4c", 0, 0.8675, 0.25], ["O", "8g", 0.1827, 0.6329, 0.25]], "relaxed_in": "r²SCAN", "starting_structure": "a calculated one from the Alexandria database"}, "values": {"gap_slope_with_pressure_meV_per_GPa": 1.0, "gap_slope_with_log_volume_eV": -0.03, "least_direct_gap_slope_with_log_volume_eV": 0.12, "log_moment_slope_with_log_volume": 0.09, "hydrostatic_bulk_modulus_GPa": 34.6}, "ground_state": {"method": "r²SCAN", "program": "dft", "energy_above_hull_meV_per_atom": 6, "band_gap_eV": 1.01, "magnetic_order": "antiferromagnetic"}, "notes_on_the_results": {"notes": ["With 2% less and more volume (steps of 0.02 in ln V), and the shape and atoms relaxed, in the same magnetic order, the pressure changes by +0.73 and −0.66 GPa, which is a bulk modulus of 34.6 GPa. Each 1% of volume changes a by 0.43%, b by 0.30% and c by 0.27%.", "The r²SCAN gap changes by +1 meV when squeezed and by −1 meV when stretched, so dE/d ln V is −0.03 eV and dE/dP is 1.0 meV per GPa.", "The least direct gap changes by −3 meV when squeezed and by +2 meV when stretched, so its dE/d ln V is 0.12 eV and its dE/dP is −3.4 meV per GPa.", "The integral of the spin density's size, which is 0.17 μB per atom, changes by −0.18% when squeezed and by +0.17% when stretched, so d ln m/d ln V is 0.09.", "A slope of under 1 eV in the volume is within the method's error, so even its sign is unsure.", "The remaining notes are on the crystal's structure and ground state.", "Without a U, the gap in r²SCAN of a compound with moments on an open d shell can be several times too narrow.", "The ground state leaves out spin–orbit coupling, which is strong on Ru, and can change or remove the moments, and with them the order and any gap."]}, "run_times": {"this_property": ["r²SCAN relaxation in a fixed cell, 6 runs (14 atoms, 128 k-points, spin-polarised): from 24 s (1 step) to 87 s (5 steps) on 16 vCPUs (Intel Xeon), summing to 4.9 min.", "r²SCAN single point with band energies, 3 runs (14 atoms, 128 k-points, bands at 19 k-points, spin-polarised): 24 to 33 s each on 16 vCPUs (Intel Xeon), summing to 84 s.", "Together these used 1.7 vCPU-hours."]}}